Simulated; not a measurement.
{"formula": "Nb5Mo3", "space_group": "P4/mmm", "property": "Bader charges", "method": {"name": "r²SCAN, with Bader's analysis of the density", "program": "our DFT code", "known_error": "In our tests on over 100 crystals, our DFT code's and VASP's mean charges of an element differed by 0.01 e in the median, and by about 0.3 e at most, in perchlorates, where our DFT code's match a calculation with all the electrons."}, "notes": ["Sites are numbered by element in the order of the structure's list, and are given only where an element's atoms differ by 0.05 e or more.", "A Bader charge is not an oxidation state: in a salt it's usually smaller, and in an alloy it also counts how the atoms share the space.", "Our own script averages the atoms' charges, and gives any maximum of the density on a bond between two like atoms of a non-metal or metalloid to those atoms.", "Electrons between the atoms, as in an electride, count as an atom's unless the density has a maximum there."], "structure": {"cell": {"a": 3.232, "c": 13.038}, "sites": [["Nb", "1a", 0, 0, 0], ["Nb", "2g", 0, 0, 0.2435], ["Nb", "2h", 0.5, 0.5, 0.379], ["Mo", "1b", 0, 0, 0.5], ["Mo", "2h", 0.5, 0.5, 0.1246]], "relaxed_in": "r²SCAN", "starting_structure": "a calculated one from the Open Quantum Materials Database"}, "values": {"mean_charges_e": {"Nb": 0.37, "Mo": -0.62}, "charges_of_unlike_sites_e": {"Nb1": 0.58, "Nb2": 0.32, "Nb3": 0.32}, "mean_basin_volumes_Å3": {"Nb": 16.1, "Mo": 18.5}}, "ground_state": {"method": "r²SCAN", "program": "our DFT code", "energy_above_hull_meV_per_atom": 0, "magnetic_order": "none"}, "run_times": {"this_property": ["Our DFT code, r²SCAN single point with Bader charges (8 atoms, 676 k-points): 17 s on 4 vCPUs (AMD EPYC)."]}}